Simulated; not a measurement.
{"material": "amorphous SiO₂/largely crystalline HfO₂ with an oxide layer of 75% Zr and 25% Lu", "family": "dipole layers between amorphous silica and largely crystalline hafnia", "design": {"dopant": "Zr", "codopant": "Lu", "share": 25}, "added_cations_1e14_per_cm2": {"Lu": 1.81, "Zr": 5.44}, "method": "Learned potentials made this structure. NEP89 quenched the two films, and PET-MAD relaxed them, and then, with every mass set to 25 u, melted the middle of the stack at 5000 K, held it at 3200 K for 4.5 ps, cooled it to 1400 K in 9 ps and then to 100 K, and relaxed it. r²SCAN at 500 eV (PAW, Γ point, dipole correction) then relaxed it for up to 12 steps, towards 0.12 eV/Å. Atoms tagged 0 stayed where the potentials put them, and those tagged 2 moved as one body. The undoped stacks' and crystalline oxides' values were calculated beforehand in the DFT code, with the same PAW files. A threshold shift is the vacuum step of a blank, which is the same stack with a layer of HfO₂, less this stack's.", "check_against_measurements": "This method missed its check: for six elements, differences between mean shifts were 0.32 V off, where 0.25 was allowed and predicting no change gives 0.44. That supports a large change's direction, and not its size. The other quantities are unchecked. No measured shift was compared for Lu. No measured shift was compared for Zr.", "limits": "There is no silicon channel, gate metal or fixed charge, and the layer was put at the interface by hand. The potentials have no explicit long-range electrostatics. PET-MAD's energies favour large dipoles more than r²SCAN's do, so it probably exaggerates differences between layers. The slab's free faces can set its gap. The melt's height is fixed by an assumed volume for each oxide, which the added thickness mostly repeats.", "note": "This is one small glass. Its step scatters from glass to glass by 0.6 to 1.2 V, depending on the layer, so only the mean of many is a prediction. A state's shares are as the DFT code divides it among the atoms, and another division would give other shares.", "zero_of_the_shifts": "The blank only adds HfO₂ to HfO₂, which should shift nothing, yet its vacuum step lies 0.26 ± 0.05 V from that of the stack with no layer, for an unknown cause. So the zero of these shifts is unsure by about that much, and those from the blank were mostly more negative than the measured ones. This layer's mean shift is negative from the blank and positive from the stack with no layer, so the calculation doesn't show which way it moves a threshold.", "threshold_shift_of_all_cells_V": {"mean": -0.093, "standard_error": 0.061, "cells": 127, "mean_from_the_stack_with_no_layer": 0.165}, "r2SCAN": {"vacuum_step_hafnia_less_silica_eV": -1.894, "slab_gap_eV": 3.82, "highest_filled_state_shares": {"O": 0.93, "Si": 0.02, "Hf": 0.01, "Lu": 0.03, "Zr": 0.01}, "lowest_empty_state_shares": {"O": 0.4, "Si": 0.0, "Hf": 0.59, "Lu": 0.0, "Zr": 0.01}, "threshold_shift_V": 0.309, "largest_force_left_eV_per_angstrom": 0.112, "dopants": {"Lu": {"effective_coordination_number": 5.51, "oxygen_bond_angstrom": 2.229, "share_of_its_oxygens_on_Si": 0.45, "share_of_its_oxygens_on_Hf": 0.36}, "Zr": {"effective_coordination_number": 5.01, "oxygen_bond_angstrom": 2.065, "share_of_its_oxygens_on_Si": 0.48, "share_of_its_oxygens_on_Hf": 0.35}}, "Si_O_Si_bridges": 41, "oxygens_on_one_Si": 14, "O_O_bonds": 0}, "structure_from_the_learned_potentials": {"cell_angstrom": [10.5, 10.5, 29.0], "elements": "O O Si O O O O Si O O O Si O O O Si O Si Si O O O O O O O Si O Si Si O O O Si O O Si O Si O Si O O O O Si O O Si O Si O O O O Si O O Si O O Si Si O O Si Si O Si Si O O O Hf O Hf O Hf Hf Hf Hf Hf O O O O O Hf O O O O O O O Hf O Hf O Hf O Hf O O Hf O Hf O Hf O O O Hf O O O O Hf O O O O O Hf O Hf Hf O O O Hf O Hf O O O O Hf O Hf O O O O Lu O O Zr Lu O O O O Zr O O O Zr Zr Zr O O O O O O Zr", "tags": "01110110011110011111010011011001010100000110011000001100011110110000110111122212122222121112121122212221112212111122212212121121121111112222212111111111111111111111111", "positions_angstrom": [[8.967, 6.445, 8.184], [8.212, 0.105, 15.022], [1.419, 0.97, 11.235], [5.188, 6.747, 9.771], [9.405, 0.626, 8.07], [8.986, 8.817, 12.434], [9.152, 4.812, 10.291], [9.169, 3.607, 6.315], [5.308, 5.463, 5.356], [0.322, 0.296, 14.725], [5.433, 2.1, 11.244], [7.689, 9.427, 11.741], [3.217, 7.924, 12.178], [7.286, 8.563, 7.948], [1.901, 3.538, 7.597], [8.788, 6.47, 16.283], [8.116, 10.233, 10.352], [2.001, 4.329, 9.042], [9.497, 10.333, 9.479], [2.88, 9.343, 9.695], [4.008, 9.13, 7.437], [3.6, 4.75, 9.187], [6.119, 5.39, 7.789], [0.86, 5.498, 8.857], [4.4, 10.255, 11.506], [6.609, 2.154, 13.904], [3.455, 10.267, 8.432], [6.78, 5.731, 11.686], [3.097, 9.293, 11.333], [6.698, 5.622, 6.237], [3.082, 10.198, 5.275], [0.184, 0.617, 10.259], [2.336, 0.606, 7.608], [6.929, 0.567, 14.149], [7.866, 4.524, 5.89], [7.746, 5.237, 16.073], [9.377, 0.523, 6.443], [7.292, 7.122, 5.881], [1.704, 3.716, 5.994], [3.676, 7.601, 5.141], [1.979, 0.696, 6.013], [1.799, 10.054, 11.984], [6.33, 8.443, 11.647], [3.804, 6.419, 7.321], [4.608, 0.813, 8.955], [2.399, 6.891, 13.162], [7.589, 3.394, 11.857], [8.884, 2.026, 5.991], [8.414, 7.812, 8.858], [9.402, 3.874, 7.9], [4.685, 5.792, 8.512], [0.396, 0.261, 5.866], [2.799, 1.519, 10.551], [1.416, 3.678, 10.403], [2.661, 4.949, 5.431], [9.754, 5.168, 8.805], [0.123, 4.007, 5.633], [7.077, 0.111, 12.64], [6.19, 2.871, 12.47], [0.24, 2.673, 16.275], [7.843, 7.301, 10.213], [7.172, 8.71, 6.314], [8.184, 4.892, 11.636], [5.106, 3.929, 13.024], [8.358, 9.813, 5.945], [4.127, 9.036, 5.82], [3.829, 6.07, 5.738], [2.122, 2.226, 5.438], [6.381, 7.049, 10.841], [4.382, 1.1, 10.578], [5.762, 9.239, 5.648], [9.727, 8.764, 9.074], [7.903, 2.492, 16.436], [7.179, 3.304, 18.137], [0.032, 9.674, 20.178], [3.776, 9.483, 22.324], [0.274, 5.601, 23.804], [2.023, 1.646, 23.428], [3.772, 8.611, 18.413], [7.271, 4.239, 22.334], [5.489, 5.933, 19.721], [2.024, 6.898, 23.432], [9.014, 5.649, 21.852], [7.276, 8.046, 23.859], [9.012, 0.398, 21.841], [0.274, 8.044, 23.855], [3.903, 9.817, 20.146], [0.273, 4.235, 22.33], [5.604, 9.912, 18.145], [9.935, 3.098, 13.868], [7.24, 9.789, 20.201], [5.527, 8.368, 22.043], [8.801, 9.71, 18.169], [2.023, 5.648, 21.849], [0.173, 6.985, 19.684], [0.343, 8.603, 18.403], [7.271, 2.794, 23.857], [7.273, 9.484, 22.324], [9.02, 3.122, 22.04], [8.968, 5.726, 19.71], [9.023, 8.368, 22.04], [0.272, 9.484, 22.326], [7.268, 0.352, 23.798], [1.821, 4.665, 18.156], [7.175, 8.48, 18.589], [0.252, 4.503, 20.198], [9.019, 1.648, 23.426], [5.522, 3.122, 22.043], [2.178, 0.824, 19.815], [5.525, 5.65, 21.851], [7.275, 1.801, 19.481], [3.536, 9.45, 16.576], [0.374, 3.126, 18.542], [5.156, 2.01, 17.667], [3.775, 0.349, 23.797], [2.025, 3.119, 22.038], [0.274, 2.792, 23.85], [9.057, 0.556, 19.774], [5.521, 0.399, 21.839], [3.774, 8.043, 23.855], [7.274, 4.514, 20.139], [2.024, 8.369, 22.04], [7.299, 7.051, 19.992], [5.525, 6.898, 23.437], [1.852, 4.002, 13.952], [3.715, 3.476, 18.282], [5.522, 1.644, 23.427], [0.058, 9.16, 16.524], [3.706, 4.56, 20.07], [0.266, 0.351, 23.797], [5.522, 0.723, 19.7], [10.252, 5.637, 16.072], [1.964, 5.954, 19.713], [3.914, 1.915, 19.936], [1.959, 9.781, 18.578], [5.658, 10.472, 14.934], [7.27, 5.602, 23.814], [9.022, 6.899, 23.436], [3.77, 2.791, 23.857], [3.774, 4.235, 22.331], [2.021, 0.396, 21.844], [2.044, 7.308, 17.861], [3.774, 5.601, 23.806], [3.677, 7.065, 19.879], [10.062, 8.715, 14.188], [1.641, 5.888, 12.154], [9.32, 5.263, 12.708], [3.774, 4.059, 14.457], [1.906, 6.065, 16.09], [5.496, 7.368, 18.177], [1.343, 7.497, 14.259], [0.401, 1.812, 20.126], [8.62, 7.672, 15.288], [4.406, 0.61, 16.228], [8.712, 7.022, 17.871], [9.058, 4.208, 18.263], [3.382, 6.102, 14.238], [0.584, 4.227, 12.211], [1.181, 2.029, 14.486], [9.129, 3.79, 15.507], [3.259, 1.938, 15.055], [1.058, 2.021, 12.396], [3.578, 4.454, 16.4], [2.159, 2.089, 18.15], [5.569, 4.527, 18.247], [9.632, 1.531, 18.124], [9.576, 0.451, 16.398]]}, "structure_after_r2SCAN": {"cell_angstrom": [10.5, 10.5, 29.0], "elements": "O O Si O O O O Si O O O Si O O O Si O Si Si O O O O O O O Si O Si Si O O O Si O O Si O Si O Si O O O O Si O O Si O Si O O O O Si O O Si O O Si Si O O Si Si O Si Si O O O Hf O Hf O Hf Hf Hf Hf Hf O O O O O Hf O O O O O O O Hf O Hf O Hf O Hf O O Hf O Hf O Hf O O O Hf O O O O Hf O O O O O Hf O Hf Hf O O O Hf O Hf O O O O Hf O Hf O O O O Lu O O Zr Lu O O O O Zr O O O Zr Zr Zr O O O O O O Zr", "tags": "01110110011110011111010011011001010100000110011000001100011110110000110111122212122222121112121122212221112212111122212212121121121111112222212111111111111111111111111", "positions_angstrom": [[8.967, 6.445, 8.184], [7.741, 0.339, 14.95], [1.334, 1.071, 11.202], [5.138, 6.784, 9.743], [9.405, 0.626, 8.07], [8.842, 9.009, 12.292], [9.185, 4.882, 10.382], [9.169, 3.607, 6.315], [5.308, 5.463, 5.356], [-0.062, 0.516, 14.549], [5.25, 2.29, 11.083], [7.543, 9.616, 11.615], [3.107, 8.005, 12.124], [7.286, 8.563, 7.948], [1.901, 3.538, 7.597], [8.428, 6.681, 15.966], [7.972, 10.356, 10.212], [2.001, 4.332, 9.03], [9.426, 10.379, 9.486], [2.865, 9.364, 9.689], [4.008, 9.13, 7.437], [3.599, 4.744, 9.184], [6.119, 5.39, 7.789], [0.86, 5.498, 8.857], [4.269, 10.409, 11.546], [6.182, 2.31, 13.745], [3.455, 10.267, 8.432], [6.68, 5.927, 11.774], [3.01, 9.394, 11.323], [6.698, 5.622, 6.237], [3.082, 10.198, 5.275], [0.03, 0.727, 10.324], [2.336, 0.606, 7.608], [6.541, 0.728, 13.943], [7.866, 4.524, 5.89], [7.385, 5.5, 15.613], [9.377, 0.523, 6.443], [7.292, 7.122, 5.881], [1.704, 3.716, 5.994], [3.676, 7.601, 5.141], [1.979, 0.696, 6.013], [1.692, 10.144, 11.943], [6.217, 8.616, 11.469], [3.804, 6.419, 7.321], [4.608, 0.813, 8.955], [2.224, 6.984, 13.043], [7.36, 3.573, 11.798], [8.884, 2.026, 5.991], [8.414, 7.812, 8.858], [9.402, 3.874, 7.9], [4.685, 5.792, 8.512], [0.396, 0.261, 5.866], [2.677, 1.539, 10.407], [1.369, 3.693, 10.376], [2.661, 4.949, 5.431], [9.754, 5.168, 8.805], [0.123, 4.007, 5.633], [6.919, 0.326, 12.462], [5.904, 3.097, 12.323], [-0.225, 2.878, 16.073], [7.79, 7.273, 10.183], [7.172, 8.71, 6.314], [8.049, 5.04, 11.66], [4.79, 4.154, 12.803], [8.358, 9.813, 5.945], [4.127, 9.036, 5.82], [3.829, 6.07, 5.738], [2.122, 2.226, 5.438], [6.308, 7.16, 10.801], [4.269, 1.181, 10.519], [5.762, 9.239, 5.648], [9.687, 8.792, 9.16], [7.488, 2.843, 16.108], [6.819, 3.448, 17.901], [-0.376, 9.89, 19.921], [3.334, 9.695, 22.067], [-0.167, 5.813, 23.547], [1.582, 1.858, 23.17], [3.339, 8.76, 18.16], [6.83, 4.451, 22.077], [5.082, 6.105, 19.463], [1.583, 7.11, 23.175], [8.573, 5.861, 21.595], [6.835, 8.258, 23.602], [8.57, 0.61, 21.584], [-0.168, 8.256, 23.597], [3.493, 9.989, 19.876], [-0.168, 4.447, 22.072], [5.197, 10.088, 17.84], [9.704, 3.1, 13.587], [6.793, 9.965, 19.933], [5.085, 8.58, 21.786], [8.399, 9.912, 17.93], [1.581, 5.86, 21.591], [-0.261, 7.176, 19.435], [-0.065, 8.788, 18.158], [6.83, 3.006, 23.599], [6.832, 9.696, 22.067], [8.579, 3.334, 21.783], [8.536, 5.942, 19.451], [8.581, 8.58, 21.783], [-0.169, 9.696, 22.068], [6.827, 0.564, 23.541], [1.401, 4.83, 17.89], [6.758, 8.658, 18.304], [-0.167, 4.696, 19.944], [8.578, 1.86, 23.169], [5.08, 3.334, 21.785], [1.719, 1.004, 19.553], [5.084, 5.862, 21.593], [6.822, 1.992, 19.312], [3.127, 9.595, 16.318], [-0.088, 3.333, 18.282], [4.766, 2.137, 17.478], [3.334, 0.561, 23.54], [1.584, 3.331, 21.78], [-0.168, 3.004, 23.592], [8.599, 0.751, 19.526], [5.079, 0.611, 21.581], [3.333, 8.255, 23.597], [6.854, 4.728, 19.924], [1.582, 8.581, 21.783], [6.88, 7.256, 19.722], [5.084, 7.11, 23.18], [1.523, 4.225, 14.0], [3.317, 3.612, 18.073], [5.08, 1.856, 23.17], [-0.308, 9.404, 16.314], [3.274, 4.741, 19.82], [-0.176, 0.563, 23.54], [5.082, 0.903, 19.426], [9.871, 5.8, 15.838], [1.532, 6.13, 19.445], [3.463, 2.084, 19.703], [1.554, 9.951, 18.332], [5.247, 10.537, 14.601], [6.829, 5.814, 23.557], [8.581, 7.111, 23.179], [3.329, 3.003, 23.599], [3.332, 4.447, 22.074], [1.579, 0.608, 21.587], [1.623, 7.466, 17.625], [3.332, 5.813, 23.549], [3.25, 7.236, 19.631], [9.938, 8.903, 14.044], [1.455, 5.975, 12.041], [9.111, 5.335, 12.832], [3.525, 4.173, 14.328], [1.551, 6.1, 15.86], [5.074, 7.538, 17.93], [1.145, 7.601, 14.11], [-0.06, 1.995, 19.841], [8.375, 7.926, 15.012], [4.109, 0.686, 16.008], [8.274, 7.21, 17.569], [8.616, 4.465, 18.032], [3.179, 6.202, 14.126], [0.41, 4.302, 12.09], [0.906, 2.195, 14.428], [8.749, 4.038, 15.077], [2.996, 2.11, 14.92], [1.112, 2.163, 12.367], [3.278, 4.608, 16.249], [1.702, 2.271, 17.91], [5.198, 4.658, 18.043], [9.011, 1.84, 17.902], [9.16, 0.696, 16.196]]}, "run_times": ["melt and quench of 2 cells with the learned potential PET-MAD, 64 runs (167 atoms): 2,313 to 8,141 s each on 4 vCPUs (AMD EPYC, Intel Xeon).", "r²SCAN relaxation, 128 runs (167 atoms): 123 to 738 s each on 16 vCPUs (AMD EPYC, Intel Xeon).", "HSE06 single point, 4 runs (167 atoms): 659 to 696 s each on 16 vCPUs (AMD EPYC)."]}